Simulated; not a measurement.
{"formula": "MgPtAu2", "space_group": "P4/mmm", "property": "Bader charges", "method": {"name": "r²SCAN, with Bader's analysis of the density", "program": "our DFT code", "known_error": "In our tests on over 100 crystals, our DFT code's and VASP's mean charges of an element differed by 0.01 e in the median, and by about 0.3 e at most, in perchlorates, where our DFT code's match a calculation with all the electrons."}, "notes": ["A Bader charge is not an oxidation state: in a salt it's usually smaller, and in an alloy it also counts how the atoms share the space.", "Our own script averages the atoms' charges, and gives any maximum of the density on a bond between two like atoms of a non-metal or metalloid to those atoms.", "Electrons between the atoms, as in an electride, count as an atom's unless the density has a maximum there.", "The values leave out spin–orbit coupling."], "values": {"mean_charges_e": {"Mg": 1.65, "Pt": -0.68, "Au": -0.49}, "mean_basin_volumes_Å3": {"Mg": 5.3, "Pt": 20.6, "Au": 19.8}}, "structure": {"cell": {"a": 4.021, "c": 4.049}, "sites": [["Mg", "1a", 0, 0, 0], ["Pt", "1c", 0.5, 0.5, 0], ["Au", "2e", 0, 0.5, 0.5]], "relaxed_in": "r²SCAN", "starting_structure": "a calculated one from the Alexandria database"}, "ground_state": {"method": "r²SCAN", "program": "our DFT code", "energy_above_hull_meV_per_atom": 0, "magnetic_order": "none"}, "run_times": {"this_property": ["Our DFT code, r²SCAN single point with Bader charges (4 atoms, 3,168 k-points): 18 s on 4 vCPUs (AMD EPYC)."]}}